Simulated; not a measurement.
{"formula": "Sc2I2Cl", "space_group": "C2/m", "property": "Bader charges", "method": {"name": "r²SCAN+rVV10, with Bader's analysis of the density", "program": "our DFT code", "known_error": "In our tests on over 100 crystals, our DFT code's and VASP's mean charges of an element differed by 0.01 e in the median, and by about 0.3 e at most, in perchlorates, where our DFT code's match a calculation with all the electrons."}, "notes": ["Sites are numbered by element in the order of the structure's list, and are given only where an element's atoms differ by 0.05 e or more.", "A Bader charge is not an oxidation state: in a salt it's usually smaller, and in an alloy it also counts how the atoms share the space.", "Our own script averages the atoms' charges, and gives any maximum of the density on a bond between two like atoms of a non-metal or metalloid to those atoms.", "The values leave out spin–orbit coupling."], "caution": "The crystal's structure or ground state is in some doubt; see the notes after the results.", "values": {"mean_charges_e": {"Sc": 1.07, "I": -0.67, "Cl": -0.8}, "charges_of_unlike_sites_e": {"Sc1": 1.43, "Sc2": 0.7}, "mean_basin_volumes_Å3": {"Sc": 16.7, "I": 46.7, "Cl": 29.5}}, "structure": {"cell": {"a": 17.217, "b": 3.77, "c": 10.749, "beta": 116.21}, "sites": [["Sc", "4i", 0.0535, 0, 0.2385], ["Sc", "4i", 0.4084, 0, -0.0168], ["I", "4i", 0.128, 0, 0.8317], ["I", "4i", 0.3872, 0, 0.5394], ["Cl", "4i", 0.183, 0, 0.1931]], "relaxed_in": "r²SCAN+rVV10", "starting_structure": "a calculated one from the Open Quantum Materials Database"}, "ground_state": {"method": "r²SCAN+rVV10", "program": "our DFT code", "energy_above_hull_meV_per_atom": 6, "magnetic_order": "none"}, "notes_on_the_results": {"notes": ["The remaining notes are on the crystal's structure and ground state.", "The crystal's relaxation moved far from the starting structure.", "At its size, the gap in r²SCAN+rVV10 is typically 20 to 40% too narrow, by our tests, and can be under half the real one."]}, "run_times": {"this_property": ["Our DFT code, r²SCAN+rVV10 single point with Bader charges (10 atoms, 120 k-points): 52 s on 4 vCPUs (Intel Xeon)."]}}